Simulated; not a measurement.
{"formula": "CsNa3PbO4", "space_group": "P-1", "property": "orbital make-up of the electronic states", "method": {"name": "r²SCAN, with Löwdin's projections of the states", "program": "our DFT code", "known_error": "In our tests on 61 crystals, our DFT code and VASP agreed within 0.05 eV on a centre and 1 point on a share nine times in ten, but another choice of orbitals often changes a share by 10 to 60% of itself, and typically moves a centre by 0.1 eV, or by 0.3 for an early metal's d and 0.7 for a metal's p."}, "notes": ["Our DFT code projects the states on free atoms' orbitals, made orthogonal by Löwdin's method, and our own script averages over energy, so counts and shares are approximate.", "A shell's centre is the mean energy of the middle 80% of its filled states, over all its element's atoms, and its marks are the means around their 10% and 90% points. Its count includes its share of the bonds, so a formally empty shell has one too.", "What a shell has below the lowest energy that is counted, as in the 2s bands of N, O and F, is left out, so its count can be short.", "Energies are from the valence-band top, and states are counted down to −12 eV, or −17 for Cs 5p and Pb 6s. A shell may have gaps between its marks, so its centre is a mean and needn't be a level. Weight in a distant band can pull a mark far out, and the centre too.", "The shares of the highest filled and the lowest empty state are means over any states that are degenerate with them. Those within 0.3 eV can differ, since a flatter band nearby can outweigh that state.", "The empty d shell of Cs isn't projected on, so the other atoms' shares take in part of that weight.", "These states are calculated without spin–orbit coupling, which would split Cs 5p and Pb 6p.", "The remaining notes are on the crystal's structure and ground state.", "The gap in r²SCAN is typically 20 to 30% too narrow, by our tests."], "caution": "Some of these results are doubtful; see the notes after them.", "structure": {"cell": {"a": 6.757, "b": 8.701, "c": 11.625, "alpha": 82.3, "beta": 76.21, "gamma": 79.28}, "sites": [["Cs", "2i", 0.0022, 0.3821, 0.381], ["Cs", "2i", 0.0389, 0.1412, 0.1249], ["Na", "2i", 0.1798, 0.948, 0.3935], ["Na", "2i", 0.1876, 0.4453, 0.8966], ["Na", "2i", 0.195, 0.1806, 0.647], ["Na", "2i", 0.4296, 0.0446, 0.8768], ["Na", "2i", 0.4598, 0.5687, 0.3743], ["Na", "2i", 0.4748, 0.3227, 0.1154], ["Pb", "2i", 0.1735, 0.7058, 0.1481], ["Pb", "2i", 0.4425, 0.7967, 0.6317], ["O", "2i", 0.1358, 0.201, 0.8512], ["O", "2i", 0.1681, 0.7113, 0.3273], ["O", "2i", 0.1804, 0.9403, 0.5922], ["O", "2i", 0.1846, 0.4879, 0.0895], ["O", "2i", 0.3432, 0.6134, 0.7561], ["O", "2i", 0.372, 0.8411, 0.0322], ["O", "2i", 0.3809, 0.334, 0.5051], ["O", "2i", 0.3895, 0.1106, 0.2735]], "relaxed_in": "r²SCAN", "starting_structure": "a measured one from the Crystallography Open Database"}, "values": {"filled_shells": {"Cs 5p": {"electrons_per_atom": 5.9, "centre_eV": -7.07, "lower_mark_eV": -7.4, "upper_mark_eV": -6.4}, "Pb 6s": {"electrons_per_atom": 1.1, "centre_eV": -6.66, "lower_mark_eV": -15.3, "upper_mark_eV": -5.8}, "Pb 6p": {"electrons_per_atom": 1.1, "centre_eV": -1.96, "lower_mark_eV": -2.9, "upper_mark_eV": -1.7}, "O 2p": {"electrons_per_atom": 5.1, "centre_eV": -0.77, "lower_mark_eV": -2.5, "upper_mark_eV": -0.1}}, "shares_within_0.3_eV_of_the_valence_band_top_percent": {"O 2p": 96, "the rest": 4}, "shares_within_0.3_eV_of_the_conduction_band_bottom_percent": {"O 2p": 38, "Pb 6s": 13, "Pb 6p": 1, "the rest": 48}, "shares_of_the_highest_filled_state_percent": {"O 2p": 96, "the rest": 4}, "shares_of_the_lowest_empty_state_percent": {"O 2p": 33, "Pb 6s": 12, "Pb 6p": 1, "the rest": 54}}, "ground_state": {"method": "r²SCAN", "program": "our DFT code", "energy_above_hull_meV_per_atom": 0, "magnetic_order": "none"}, "notes_on_the_results": {"notes": ["The highest energy at which Cs 5p holds most of the states is −6.30 eV, and the next band begins 0.30 eV above that.", "The rest of the states lies in shells that aren't named, such as most elements' outer s, or in no orbital, as between the atoms. At the conduction-band bottom it is so large that the named shells are a poor description. Most metals' empty p shells aren't projected on, so their neighbours' counts and shares take in part of that weight."]}, "run_times": {"this_property": ["Our DFT code, r²SCAN single point with density of states (36 atoms, 36 k-points, 315-point k-mesh for the density of states): 2.9 min on 16 vCPUs (AMD EPYC)."]}}